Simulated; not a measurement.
{"material": "RuAl(110) on ScB₂(10−11) (aluminium diboride structure)", "family": "metal films on borides", "design": {"metal": "RuAl(110)", "substrate": "ScB2(10-11)"}, "interface": "RuAl(110) on ScB₂(10−11) (aluminium diboride structure)", "metal_structure": "caesium chloride", "model": "A clean film on a clean face, at 0 K. It is strained to a common cell with at least six of its atoms to a layer, and never to a smaller one or a multiple of that, even where the two lattices match, so it usually meets the face at many different sites. The work of adhesion is the work to part them, or twice the metal's surface energy if that is less. The contact angle follows from it by the Young–Dupré equation.", "method": "r²SCAN+rVV10 with PAW at 450 eV, in the DFT code. The learned potential PET-MAD searched for the face's reconstruction and the film's placing, and DFT relaxed the lowest that it found, with the ceramic's lower half held and the film's outer layers rigid. There is no dipole correction. Each material's crystal and surface energy, and an insulator's band edges, were calculated once beforehand, and aren't among this design's timed runs.", "check_against_measurements": {"summary": "The work of adhesion was compared with published wetting, mostly read at second hand (Samsonov 1973, Passerone 2006 and 2007, and others). Nearly all is of liquid drops, whose works were divided by 0.78, the median ratio of the liquids' measured tensions to the calculated surface energies. On 18 pairs, changes were 1.21 J/m² off, against 1.36 for predicting none. All 18 were calculated to wet fully, though 13 were measured at over 90°, perhaps on oxidised faces. Each value is then twice the metal's surface energy, whatever the substrate. With one disputed pair, Cu on TiB₂, the method is no better than predicting no change. The height is unchecked. Those pairs are all on TiB₂, ZrB₂ and HfB₂, so the other borides are unchecked, as are films of Sb, Bi and compounds.", "properties": {"work of adhesion": {"bar": "missed, with an error in a change of 1.21 J/m² where at most 0.45 was allowed, and 55% of signs right where 80% were needed", "least_change_taken_as_resolved": "1.3 J/m²"}}}, "warnings": ["The film is perfectly ordered, and none of its elements is let gather at a face. Its contact angle is only formal."], "work_of_adhesion_J_per_m2": 3.7, "work_to_part_J_per_m2": 3.7, "work_to_part_before_sides_relax_J_per_m2": 4.49, "work_to_part_by_PET_MAD_J_per_m2": 3.44, "contact_angle_degrees": 68, "metal_surface_energy_J_per_m2": 2.7, "ceramic_surface_energy_mean_of_both_faces_J_per_m2": 2.68, "first_layer_above_highest_ceramic_atom_angstrom": 1.87, "first_layer_to_nearest_ceramic_atom": {"Al–B": {"least_angstrom": 2.29, "mean_angstrom": 2.57}, "Al–Sc": {"least_angstrom": 2.68, "mean_angstrom": 2.87}, "Ru–B": {"least_angstrom": 2.06, "mean_angstrom": 2.44}, "Ru–Sc": {"least_angstrom": 2.57, "mean_angstrom": 2.77}}, "in_the_top_angstrom_of_a_cell_of_the_bare_face": "2 B and 1 Sc", "area_angstrom2": 83.7, "film_principal_strains": [0.0244, -0.0682], "angle_as_laid_between_film_shortest_in_plane_bond_and_face_shortest_repeat_degrees": 14.4, "k_mesh": [3, 3, 1], "crystals": ["ScB₂ is indexed in P6/mmm, with a = 3.139 Å, c = 3.518 Å, as DFT relaxed it. It started from the Crystallography Open Database's entry 1510831, which PET-MAD relaxed first.", "RuAl is indexed in Pm-3m, with a = 2.977 Å, as DFT relaxed it. It started from the Crystallography Open Database's entry 1527371, which PET-MAD relaxed first."], "structure_relaxed_by_PET_MAD": {"cell_angstrom": [[-6.805, 5.921, 0.0], [-7.34, -5.921, 0.0], [0.0, 0.0, 26.37]], "elements": ["B", "B", "B", "B", "B", "B", "Sc", "Sc", "Sc", "Sc", "Sc", "Sc", "B", "B", "B", "B", "B", "B", "B", "B", "B", "B", "B", "B", "Sc", "Sc", "Sc", "Sc", "Sc", "Sc", "B", "B", "B", "B", "B", "B", "B", "B", "B", "B", "B", "B", "Sc", "Sc", "Sc", "Sc", "Sc", "Sc", "B", "B", "B", "B", "B", "B", "B", "B", "B", "B", "B", "B", "Sc", "Sc", "Sc", "Sc", "Sc", "Sc", "B", "B", "B", "B", "B", "B", "Al", "Al", "Al", "Al", "Al", "Al", "Al", "Ru", "Ru", "Ru", "Ru", "Ru", "Ru", "Ru", "Al", "Al", "Al", "Al", "Al", "Al", "Al", "Ru", "Ru", "Ru", "Ru", "Ru", "Ru", "Ru", "Al", "Al", "Al", "Al", "Al", "Al", "Al", "Ru", "Ru", "Ru", "Ru", "Ru", "Ru", "Ru", "Al", "Al", "Al", "Al", "Al", "Al", "Al", "Ru", "Ru", "Ru", "Ru", "Ru", "Ru", "Ru"], "positions_angstrom": [[-7.661, -2.703, 5.5], [-5.036, 3.217, 5.5], [-3.991, 0.257, 5.5], [-8.706, 0.257, 5.5], [-13.421, 0.257, 5.5], [-9.751, 3.217, 5.5], [-5.251, -1.853, 5.573], [-9.966, -1.853, 5.573], [-1.581, 1.108, 5.573], [-6.296, 1.108, 5.573], [-11.011, 1.108, 5.573], [-7.342, 4.068, 5.573], [-7.639, -1.031, 5.987], [-12.354, -1.031, 5.987], [-3.969, 1.929, 5.987], [-8.684, 1.929, 5.987], [-6.594, -3.991, 5.987], [-2.924, -1.031, 5.987], [-6.523, -0.637, 7.416], [-11.238, -0.637, 7.416], [-2.854, 2.323, 7.416], [-7.568, 2.323, 7.416], [-5.478, -3.598, 7.416], [-1.808, -0.637, 7.416], [-7.87, -2.778, 7.844], [-5.246, 3.142, 7.844], [-4.2, 0.182, 7.844], [-8.915, 0.182, 7.844], [-13.63, 0.182, 7.844], [-9.96, 3.142, 7.844], [-5.516, -1.948, 8.146], [-10.231, -1.948, 8.146], [-1.846, 1.013, 8.146], [-6.561, 1.013, 8.146], [-11.276, 1.013, 8.146], [-7.607, 3.973, 8.146], [-4.486, -1.576, 9.592], [-9.205, -1.587, 9.592], [-8.159, -4.547, 9.579], [-5.536, 1.373, 9.615], [-10.24, 1.38, 9.604], [-6.579, 4.331, 9.601], [-6.86, -0.756, 9.986], [-11.56, -0.756, 9.913], [-3.19, 2.203, 9.99], [-7.897, 2.198, 9.972], [-5.8, -3.698, 9.934], [-2.125, -0.743, 9.961], [-8.183, -2.899, 10.306], [-5.577, 3.025, 10.349], [-4.507, 0.069, 10.327], [-9.229, 0.07, 10.335], [-13.928, 0.078, 10.284], [-10.266, 3.052, 10.325], [-7.125, -2.55, 11.764], [-4.499, 3.419, 11.814], [-3.449, 0.436, 11.746], [-8.216, 0.419, 11.815], [-12.843, 0.469, 11.647], [-9.17, 3.418, 11.764], [-4.767, -1.673, 12.081], [-9.49, -1.728, 12.048], [-8.408, -4.652, 12.1], [-5.815, 1.202, 12.16], [-10.529, 1.318, 12.138], [-6.84, 4.261, 12.088], [-7.179, -0.944, 12.57], [-11.874, -0.79, 12.296], [-3.56, 2.097, 12.487], [-8.237, 2.12, 12.41], [-6.079, -3.816, 12.349], [-2.378, -0.79, 12.523], [-16.546, 2.318, 14.466], [-12.796, 0.623, 14.229], [-15.463, 4.924, 14.582], [-17.801, -0.14, 14.34], [-13.864, -1.908, 14.73], [-18.914, -2.814, 14.56], [-21.701, 1.499, 14.493], [-18.141, 4.433, 14.138], [-14.098, 2.873, 14.055], [-10.16, 0.975, 14.631], [-19.116, 2.065, 14.465], [-15.274, 0.071, 14.412], [-20.244, -0.566, 14.445], [-16.442, -2.431, 14.043], [-18.628, 3.196, 16.65], [-14.677, 1.5, 16.515], [-17.508, 5.671, 16.651], [-19.733, 0.662, 16.606], [-15.806, -1.063, 16.597], [-13.526, 4.016, 16.56], [-16.929, -3.565, 16.617], [-16.071, 3.592, 16.604], [-12.152, 1.881, 16.588], [-22.276, 0.228, 16.652], [-17.205, 1.056, 16.579], [-13.242, -0.582, 16.639], [-18.326, -1.463, 16.598], [-21.197, 2.741, 16.672], [-16.649, 2.332, 18.765], [-12.684, 0.64, 18.765], [-15.524, 4.869, 18.765], [-17.774, -0.206, 18.765], [-13.809, -1.897, 18.765], [-18.899, -2.743, 18.765], [-21.739, 1.486, 18.765], [-18.069, 4.446, 18.765], [-14.104, 2.755, 18.765], [-10.139, 1.063, 18.765], [-19.194, 1.909, 18.765], [-15.229, 0.217, 18.765], [-20.319, -0.628, 18.765], [-16.354, -2.32, 18.765], [-18.632, 3.178, 20.87], [-14.667, 1.486, 20.87], [-17.507, 5.715, 20.87], [-19.757, 0.64, 20.87], [-15.792, -1.051, 20.87], [-13.542, 4.024, 20.87], [-16.916, -3.589, 20.87], [-16.087, 3.601, 20.87], [-12.122, 1.909, 20.87], [-22.302, 0.217, 20.87], [-17.212, 1.063, 20.87], [-13.246, -0.628, 20.87], [-18.336, -1.474, 20.87], [-21.177, 2.755, 20.87]]}, "structure_relaxed_by_DFT": {"cell_angstrom": [[-6.805, 5.921, 0.0], [-7.34, -5.921, 0.0], [0.0, 0.0, 26.37]], "elements": ["B", "B", "B", "B", "B", "B", "Sc", "Sc", "Sc", "Sc", "Sc", "Sc", "B", "B", "B", "B", "B", "B", "B", "B", "B", "B", "B", "B", "Sc", "Sc", "Sc", "Sc", "Sc", "Sc", "B", "B", "B", "B", "B", "B", "B", "B", "B", "B", "B", "B", "Sc", "Sc", "Sc", "Sc", "Sc", "Sc", "B", "B", "B", "B", "B", "B", "B", "B", "B", "B", "B", "B", "Sc", "Sc", "Sc", "Sc", "Sc", "Sc", "B", "B", "B", "B", "B", "B", "Al", "Al", "Al", "Al", "Al", "Al", "Al", "Ru", "Ru", "Ru", "Ru", "Ru", "Ru", "Ru", "Al", "Al", "Al", "Al", "Al", "Al", "Al", "Ru", "Ru", "Ru", "Ru", "Ru", "Ru", "Ru", "Al", "Al", "Al", "Al", "Al", "Al", "Al", "Ru", "Ru", "Ru", "Ru", "Ru", "Ru", "Ru", "Al", "Al", "Al", "Al", "Al", "Al", "Al", "Ru", "Ru", "Ru", "Ru", "Ru", "Ru", "Ru"], "positions_angstrom": [[-7.661, -2.703, 5.5], [-5.036, 3.217, 5.5], [-3.991, 0.257, 5.5], [-8.706, 0.257, 5.5], [-13.421, 0.257, 5.5], [-9.751, 3.217, 5.5], [-5.251, -1.853, 5.573], [-9.966, -1.853, 5.573], [-1.581, 1.108, 5.573], [-6.296, 1.108, 5.573], [-11.011, 1.108, 5.573], [-7.342, 4.068, 5.573], [-7.639, -1.031, 5.987], [-12.354, -1.031, 5.987], [-3.969, 1.929, 5.987], [-8.684, 1.929, 5.987], [-6.594, -3.991, 5.987], [-2.924, -1.031, 5.987], [-6.523, -0.637, 7.416], [-11.238, -0.637, 7.416], [-2.854, 2.323, 7.416], [-7.568, 2.323, 7.416], [-5.478, -3.598, 7.416], [-1.808, -0.637, 7.416], [-7.87, -2.778, 7.844], [-5.246, 3.142, 7.844], [-4.2, 0.182, 7.844], [-8.915, 0.182, 7.844], [-13.63, 0.182, 7.844], [-9.96, 3.142, 7.844], [-5.516, -1.948, 8.146], [-10.231, -1.948, 8.146], [-1.846, 1.013, 8.146], [-6.561, 1.013, 8.146], [-11.276, 1.013, 8.146], [-7.607, 3.973, 8.146], [-4.482, -1.576, 9.583], [-9.198, -1.583, 9.579], [-8.151, -4.542, 9.57], [-5.532, 1.374, 9.599], [-10.228, 1.388, 9.588], [-6.571, 4.341, 9.584], [-6.855, -0.755, 9.959], [-11.553, -0.75, 9.904], [-3.175, 2.201, 9.954], [-7.876, 2.205, 9.954], [-5.783, -3.698, 9.931], [-2.122, -0.738, 9.938], [-8.169, -2.89, 10.291], [-5.556, 3.039, 10.317], [-4.498, 0.073, 10.311], [-9.217, 0.077, 10.319], [-13.911, 0.089, 10.273], [-10.252, 3.058, 10.31], [-7.109, -2.527, 11.744], [-4.461, 3.428, 11.736], [-3.449, 0.444, 11.715], [-8.172, 0.437, 11.756], [-12.828, 0.472, 11.636], [-9.156, 3.441, 11.74], [-4.738, -1.668, 12.076], [-9.467, -1.721, 12.053], [-8.39, -4.636, 12.089], [-5.782, 1.24, 12.164], [-10.479, 1.323, 12.143], [-6.818, 4.279, 12.092], [-7.153, -0.906, 12.512], [-11.835, -0.793, 12.26], [-3.488, 2.122, 12.406], [-8.178, 2.154, 12.352], [-6.057, -3.802, 12.324], [-2.364, -0.787, 12.458], [-16.525, 2.323, 14.428], [-12.853, 0.604, 14.131], [-15.44, 4.929, 14.587], [-17.801, -0.124, 14.293], [-13.859, -1.904, 14.744], [-18.912, -2.815, 14.545], [-21.724, 1.511, 14.463], [-18.111, 4.472, 14.141], [-14.088, 2.894, 14.04], [-10.228, 0.942, 14.671], [-19.105, 2.113, 14.473], [-15.291, 0.04, 14.39], [-20.239, -0.549, 14.423], [-16.479, -2.432, 14.009], [-18.619, 3.209, 16.644], [-14.679, 1.503, 16.488], [-17.483, 5.658, 16.687], [-19.719, 0.669, 16.598], [-15.801, -1.07, 16.597], [-13.516, 4.014, 16.552], [-16.916, -3.557, 16.603], [-16.063, 3.586, 16.592], [-12.133, 1.863, 16.562], [-22.263, 0.239, 16.629], [-17.198, 1.054, 16.553], [-13.245, -0.56, 16.634], [-18.328, -1.455, 16.581], [-21.18, 2.733, 16.657], [-16.639, 2.334, 18.738], [-12.674, 0.642, 18.738], [-15.515, 4.871, 18.738], [-17.764, -0.204, 18.738], [-13.799, -1.895, 18.738], [-18.889, -2.741, 18.738], [-21.729, 1.488, 18.738], [-18.06, 4.448, 18.738], [-14.094, 2.757, 18.738], [-10.129, 1.065, 18.738], [-19.184, 1.911, 18.738], [-15.219, 0.219, 18.738], [-20.309, -0.627, 18.738], [-16.344, -2.318, 18.738], [-18.622, 3.179, 20.843], [-14.657, 1.488, 20.843], [-17.497, 5.717, 20.843], [-19.747, 0.642, 20.843], [-15.782, -1.05, 20.843], [-13.532, 4.025, 20.843], [-16.906, -3.587, 20.843], [-16.077, 3.602, 20.843], [-12.112, 1.911, 20.843], [-22.292, 0.219, 20.843], [-17.202, 1.065, 20.843], [-13.237, -0.627, 20.843], [-18.327, -1.472, 20.843], [-21.167, 2.757, 20.843]]}, "notes_on_the_results": {"warnings": ["The ceramic's highest atom, from which the height is taken, is one B that stands 0.27 Å higher than the top of the bare face. It needn't have risen alone."]}, "run_times": ["search of a film's placings with PET-MAD (128 atoms): 103 s on 16 vCPUs (AMD EPYC).", "r²SCAN+rVV10 relaxation of a slab, 5 runs (56 to 128 atoms): 33 to 229 s each on 16 vCPUs (AMD EPYC)."]}